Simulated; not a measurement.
{"formula": "CrMoO4", "space_group": "I4_1md", "property": "dielectric response", "method": {"name": "r²SCAN+U (U = 1 eV on Cr and 2.7 eV on Mo) finite displacements for the vibrations and the Born charges, by forces and Berry phases, and HSE06 perturbation theory for the electronic permittivity, at 0 K, in its magnetic order", "program": "dft", "known_error": "In our tests of this method on magnetic insulators in which HSE06 gave a value, most of them with a U, the electronic permittivity was typically 5% from the measured one (12 crystals, whose mean errors reached 10%), and the static one typically 7% (15, many measured at room temperature, whose mean errors reached 21%), but no tested crystal had a moment on a 4d or 5d metal."}, "notes": ["Perturbation theory here doesn't take r²SCAN with spin, so the electronic permittivity is HSE06's, on the same structure.", "The indices and the reflectance, at normal incidence, hold well below the gap and above the vibrations, and the polarisability is by Clausius and Mossotti's relation. A single permittivity is a mean over directions, and the single index and the reflectance follow from the mean electronic permittivity. The principal indices are listed lowest first, and the birefringence is their spread.", "Tensors have x along a and y in the plane of a and b, and a Born tensor is that of the atom at its site's listed position, with a row for each direction of the field. An element's sites are numbered in the structure's order.", "The listed frequencies are harmonic, at Γ and transverse, with each degenerate set given once. Stability away from Γ wasn't calculated.", "The static permittivity is for a cell that keeps its shape, so it leaves out any part from a piezoelectric strain.", "The remaining notes are on the crystal's structure and ground state.", "The gap in r²SCAN+U may be too narrow, but a U on Mo or W can also open a gap in a crystal that is really a metal.", "r²SCAN+U can choose the wrong magnetic order, or give one to a crystal that really has none."], "caution": "Some of these results are doubtful; see the notes after them.", "values": {"static_permittivity": 21.1, "electronic_permittivity": 6.43, "ionic_permittivity": 14.7, "refractive_index": 2.54, "principal_refractive_indices": [2.496, 2.555, 2.555], "birefringence": 0.059, "reflectance_below_the_gap": 0.189, "electronic_polarisability_Å3_per_formula_unit": 9.78, "static_permittivity_tensor": [[23.1, 0, 0], [0, 23.1, 0], [0, 0, 17.1]], "electronic_permittivity_tensor": [[6.53, 0, 0], [0, 6.53, 0], [0, 0, 6.23]], "born_charges_e": [{"site": "Cr", "mean": 3.47, "tensor": [[3.8, 0, 0], [0, 2.8, 0], [0, 0, 3.82]]}, {"site": "Mo", "mean": 6.32, "tensor": [[8.35, 0, 0], [0, 5.25, 0], [0, 0, 5.37]]}, {"site": "O1", "mean": -2.05, "tensor": [[-0.98, 0, 0], [0, -2.99, 0.53], [0, 0.2, -2.18]]}, {"site": "O2", "mean": -2.85, "tensor": [[-1.06, 0, 0], [0, -5.08, -0.54], [0, 0.46, -2.41]]}], "infrared_active_frequencies_cm-1": [170, 242, 255, 264, 345, 373, 420, 451, 520, 553, 564, 624, 659, 736], "permittivity_that_each_adds": [0.0, 5.33, 2.52, 0.37, 0.12, 2.09, 0.2, 0.68, 0.33, 0.75, 1.7, 0.42, 0.15, 0.01], "other_optical_frequencies_cm-1": [157, 193, 311, 313, 393, 421, 488, 598, 670, 792], "highest_polar_longitudinal_frequency_cm-1": 787}, "structure": {"cell": {"a": 6.424, "c": 6.166}, "sites": [["Cr", "4a", 0, 0, 0], ["Mo", "4a", 0, 0, 0.485], ["O", "8b", 0, 0.193, 0.2477], ["O", "8b", 0, 0.2039, 0.7603]], "relaxed_in": "r²SCAN+U (U = 1 eV on Cr and 2.7 eV on Mo)", "starting_structure": "a calculated one from the Alexandria database"}, "ground_state": {"method": "r²SCAN+U", "program": "dft", "energy_above_hull_meV_per_atom": 0, "magnetic_order": "ferromagnetic"}, "notes_on_the_results": {"notes": ["Of the 14.7 that the ions add to the mean permittivity, 5.33 comes from the vibration at 242 cm⁻¹ (kinetic energy 71% O and 27% Mo), 2.52 from that at 255 cm⁻¹ (72% O and 27% Mo) and 2.09 from that at 373 cm⁻¹ (41% Cr, 36% O and 23% Mo). The polar vibrations' mean frequency, weighted by what each adds and taken over inverse squares, is 297 cm⁻¹.", "The lowest optical vibration's kinetic energy is 100% O, and the highest one's 100% O.", "Where the gap without exact exchange is narrow or closed, as it is here, HSE06's electronic permittivity can be far off.", "For comparison, the crystal was relaxed again and calculated wholly in PBEsol, with a U of 2.8 eV on Cr and 4.38 eV on Mo. Its volume there is 0.7% smaller. Its gap on the k-mesh is then 0.67 eV. That gives a mean electronic permittivity of 9.19 and a static one of 23.8, with the lowest vibration at 151 cm⁻¹. That relaxation, and any run in PBEsol with phonons or Berry phases, count in this record's times, but not in its values."]}, "run_times": {"this_property": ["r²SCAN+U finite-difference Γ-point phonons with their ground state (12 atoms, 192 k-points, spin-polarised): 2.5 min on 16 vCPUs (Intel Xeon).", "r²SCAN+U single point with Berry-phase polarisation, 5 runs (12 atoms, 7×7×7 k-mesh, spin-polarised): 47 to 71 s each on 4 vCPUs (Intel Xeon), summing to 5.4 min.", "r²SCAN+U single point with Berry-phase polarisation, 10 runs (12 atoms, 7×7×7 k-mesh, spin-polarised): 20 to 75 s each on 16 vCPUs (Intel Xeon), summing to 6.5 min.", "HSE06 single point (12 atoms, 4×4×4 k-mesh, spin-polarised): 76 s on 16 vCPUs (Intel Xeon).", "HSE06 DFPT permittivity and Born charges with their ground state (12 atoms, 4×4×4 k-mesh, further k-points of its own for the field's response, spin-polarised): 2.6 min on 32 vCPUs (Intel Xeon).", "PBEsol+U single point, 6 runs (12 atoms, spin-polarised): from 8 s (45 k-points, light settings) to 38 s (360 k-points) on 4 vCPUs (Intel Xeon), summing to 2.0 min.", "PBEsol+U search for the lowest filling of the orbitals, 2 runs (12 atoms, 3×3×3 k-mesh, spin-polarised, light settings): 9 to 49 s each on 4 vCPUs (Intel Xeon).", "PBEsol+U relaxation, 2 runs (12 atoms, spin-polarised): 20 s (192 k-points, 2 steps) and 23 s (72 k-points, 6 steps) on 4 vCPUs (Intel Xeon).", "PBEsol+U single point with band energies (12 atoms, 7×7×7 k-mesh, bands at 97 k-points, spin-polarised): 18 s on 16 vCPUs (Intel Xeon).", "PBEsol+U single point with band energies (12 atoms, 7×7×7 k-mesh, bands at 20 k-points, spin-polarised): 27 s on 4 vCPUs (Intel Xeon).", "PBEsol+U DFPT Γ-point phonons, permittivity and Born charges with their ground state (12 atoms, 192 k-points, further k-points of its own for the field's response, spin-polarised): 96 s on 16 vCPUs (Intel Xeon).", "Together these used 5.3 vCPU-hours."]}}